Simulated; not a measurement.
{"formula": "CsHgCl2", "space_group": "I4/mmm", "property": "orbital make-up of the electronic states", "method": {"name": "r²SCAN+rVV10, with Löwdin's projections of the states", "program": "our DFT code", "known_error": "In our tests on 61 crystals, our DFT code and VASP agreed within 0.05 eV on a centre and 1 point on a share nine times in ten, but another choice of orbitals often changes a share by 10 to 60% of itself, and typically moves a centre by 0.1 eV, or by 0.3 for an early metal's d and 0.7 for a metal's p."}, "notes": ["Our DFT code projects the states on free atoms' orbitals, made orthogonal by Löwdin's method, and our own script averages over energy, so counts and shares are approximate.", "A shell's centre is the mean energy of the middle 80% of its filled states, over all its element's atoms, and its marks are the means around their 10% and 90% points. Its count includes its share of the bonds, so a formally empty shell has one too.", "Energies are from the Fermi level, and states are counted down to −17 eV. A shell may have gaps between its marks, so its centre is a mean and needn't be a level. Weight in a distant band can pull a mark far out, and the centre too.", "Densities of states are of both spins, and are converged to about 5%, except beside narrow peaks and in dips. Those at the Fermi level are averaged over about 0.1 eV, so beside a steep edge they take in its tail.", "The empty d shell of Cs isn't projected on, though those of Ca, Sr and Ba are. So the other atoms' figures take in part of that weight, and can read up to about a fifth higher than they would beside one of those three.", "These states are calculated without spin–orbit coupling, which would split Cs 5p and Hg 5d.", "The remaining notes are on the crystal's structure and ground state.", "The ground state's two gaps alone don't show whether spin–orbit coupling has inverted the bands."], "caution": "Some of these results are doubtful; see the notes after them.", "values": {"filled_shells": {"Cs 5p": {"electrons_per_atom": 6.0, "centre_eV": -7.5, "lower_mark_eV": -7.7, "upper_mark_eV": -6.8}, "Hg 5d": {"electrons_per_atom": 10.0, "centre_eV": -6.26, "lower_mark_eV": -7.2, "upper_mark_eV": -5.2}, "Cl 3p": {"electrons_per_atom": 5.7, "centre_eV": -2.49, "lower_mark_eV": -4.5, "upper_mark_eV": -1.7}}, "states_at_the_fermi_level_per_eV_per_atom": 0.006, "mean_states_per_eV_per_atom_in_ranges_from_the_fermi_level": {"−1.5 to 0 eV": 0.16, "−0.3 to 0 eV": 0.017, "0 to 0.3 eV": 0.008, "0 to 1.5 eV": 0.052}, "shares_at_the_fermi_level_percent": {"Cl 3p": 40, "Hg 5d": 3, "the rest": 56}, "states_at_the_fermi_level_per_eV_per_atom_of_its_element": {"Hg 5d": 0.001, "Cl 3p": 0.005}}, "structure": {"cell": {"a": 7.481, "c": 9.202}, "sites": [["Cs", "4c", 0, 0.5, 0], ["Hg", "4e", 0, 0, 0.1444], ["Cl", "8f", 0.25, 0.25, 0.25]], "relaxed_in": "r²SCAN+rVV10", "starting_structure": "a calculated one from the Alexandria database"}, "ground_state": {"method": "r²SCAN+rVV10", "program": "our DFT code", "energy_above_hull_meV_per_atom": 49, "magnetic_order": "none"}, "notes_on_the_results": {"notes": ["Within 1.5 eV of the Fermi level the density of states, per eV and atom and averaged over about 0.1 eV, is highest (0.29) at the lower end of that range. Within 1.5 eV of the Fermi level it is lowest (0.002) at +0.05 eV.", "The rest of the states lies in shells that aren't named, such as most elements' outer s, or in no orbital, as between the atoms. At the Fermi level it is so large that the named shells are a poor description. Most metals' empty p shells aren't projected on, so their neighbours' counts and shares take in part of that weight.", "The remaining notes are on the crystal's structure and ground state.", "The crystal's relaxation began in space group I4mm with 8 atoms in the primitive cell, and ended within 0.03 Å of the higher symmetry of space group I4/mmm.", "The ground state's bands, in r²SCAN+rVV10, touch or overlap only slightly, and that functional can close a real gap."]}, "run_times": {"this_property": ["Our DFT code, r²SCAN+rVV10 single point with density of states (8 atoms, 6×6×6 k-mesh, 13×13×13 k-mesh for the density of states): 36 s on 16 vCPUs (Intel Xeon)."]}}